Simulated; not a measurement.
{"formula": "LuRu", "space_group": "Pm-3m", "property": "relaxed structure and formation energy", "method": {"name": "r²SCAN", "program": "dft", "known_error": "On alloys and other crystals with few anions or none in our tests, it missed measured formation enthalpies by 0.05 eV per atom and volumes by 1.5% on average. Its competing phases and elements may have used one too. Put on one zero, their energies agreed within 0.13 meV per atom in nine of ten, but about one magnetic run in fifty ended in another state."}, "notes": ["A learned potential took the relaxation's first steps, and DFT finished it. No distortion of lower symmetry was looked for, except any that an order of spins or orbitals brings, so the crystal may be unstable against one.", "The hull is built from a list of measured and predicted phases of these elements, in the same method. Most of those were relaxed by a learned potential and then loosely by DFT, which in a few left the potential's cell as it was.", "In our tests the cohesive energies of 22 transition metals missed by 0.4 eV per atom on average, and a compound carries its elements' errors in proportion.", "The states at the Fermi level are averaged over about 0.1 eV.", "The formation energy is relative to hcp Lu (ferromagnetic in r²SCAN, unlike the real metal; the moments lower it by about 25 meV per atom) and hcp Ru.", "Our list of phases has no other structure of this formula, so none was compared."], "structure": {"cell": {"a": 3.312}, "sites": [["Lu", "1a", 0, 0, 0], ["Ru", "1b", 0.5, 0.5, 0.5]], "relaxed_in": "r²SCAN", "before_relaxation": {"source": "a measured one from the Crystallography Open Database", "space_group": "Pm-3m", "cell": {"a": 3.329}, "sites": [["Lu", "1a", 0, 0, 0], ["Ru", "1b", 0.5, 0.5, 0.5]]}}, "values": {"formation_energy_eV_per_atom": -0.447, "energy_above_hull_meV_per_atom": 0, "cohesive_energy_eV_per_atom": 5.76, "band_gap_eV": 0.0, "states_at_fermi_level_per_eV_per_atom": 0.79, "unenhanced_sommerfeld_coefficient_mJ_per_K2_per_mol_of_atoms": 1.86, "density_g_per_cm3": 12.61, "volume_Å3_per_atom": 18.17, "magnetic_order": "none", "dimensions_of_bonding": 3, "is_polar": false, "nearest_neighbours_Å": {"Lu–Ru": 2.87}, "neighbours": {"Lu": "8 Ru at 2.87 Å and 6 Lu at 3.31 Å", "Ru": "8 Lu at 2.87 Å and 6 Ru at 3.31 Å"}, "lowest_mixture_of_other_formulas": [{"formula": "Lu3Ru2", "space_group": "I4/mmm", "share_of_atoms": 0.625, "formation_energy_eV_per_atom": -0.476, "structure_is_by_analogy": true}, {"formula": "LuRu2", "space_group": "P6_3/mmc", "share_of_atoms": 0.375, "formation_energy_eV_per_atom": -0.393, "structure_is_from": "the Materials Project"}], "energy_above_that_mixture_meV_per_atom": -3}, "measured": ["Measured at an unlisted temperature: a = 3.329 Å (Revue de Chimie Minerale 13, 55, 1976; COD 1523886). The relaxed volume is 1.5% smaller.", "Measured: volume 18.45 Å³/atom (diffraction)."], "notes_on_the_results": {"notes": ["The relaxed crystal is itself among the listed phases, one from the Materials Project, and the Materials Project or the COD lists a sample in its space group.", "No lower state came from starting with parallel or opposed spins."]}, "run_times": {"relaxation_and_ground_state": ["r²SCAN single point, 9 runs: from 4 s (2 atoms, 1,458 k-points, light settings) to 12 s (4 atoms, 1,024 k-points, spin-polarised, light settings) on 4 vCPUs (AMD EPYC), summing to 61 s.", "r²SCAN relaxation, 2 runs (2 atoms): 9 s (2,916 k-points, 5 steps) and 9 s (5,488 k-points, 4 steps) on 4 vCPUs (AMD EPYC).", "r²SCAN single point with band energies (2 atoms, 1,372 k-points, bands at 204 k-points): 5 s on 4 vCPUs (AMD EPYC).", "Together these used 5.6 vCPU-minutes."]}}